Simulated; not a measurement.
{"formula": "K2TlCrBr6", "space_group": "P2_1/c", "property": "altermagnetism and spin splitting", "method": {"name": "r²SCAN+U+rVV10 (U = 1 eV on Cr)", "program": "dft", "known_error": "Its classing of a given order agreed with a second analysis for all 137 antiferromagnets in our tests, so it is as sure as the calculated order and structure."}, "notes": ["In the calculated order, spins are opposed in all of the Cr–Cr pairs at 7.30 Å and in none at 7.60 Å. The real crystal's pattern can be another.", "The values leave out spin–orbit coupling.", "The remaining notes are on the crystal's structure and ground state.", "In our tests on five chlorides and bromides, the gap in r²SCAN with a U was up to 1.5 eV too narrow.", "r²SCAN+U+rVV10 can choose the wrong magnetic order, or give one to a crystal that really has none."], "values": {"is_altermagnet": false, "largest_spin_moment_within_a_sphere_μB": 2.93, "best_other_order_less_best_altermagnet_meV_per_magnetic_atom": -0.9}, "structure": {"cell": {"a": 7.303, "b": 8.064, "c": 13.129, "beta": 124.89}, "sites": [["K", "4e", 0.2939, 0.093, 0.7546], ["Tl", "2a", 0, 0, 0], ["Cr", "2d", 0.5, 0, 0.5], ["Br", "4e", 0.1613, 0.0345, 0.2801], ["Br", "4e", 0.2621, 0.6565, 0.0516], ["Br", "4e", 0.4118, 0.2262, 0.0592]], "relaxed_in": "r²SCAN+U+rVV10 (U = 1 eV on Cr)", "starting_structure": "a calculated one from the Alexandria database"}, "ground_state": {"method": "r²SCAN+U+rVV10", "program": "dft", "energy_above_hull_meV_per_atom": 21, "magnetic_order": "antiferromagnetic"}, "notes_on_the_results": {"notes": ["It isn't an altermagnet, since a translation takes one spin's atoms to the other's, which makes the two spins' bands the same at every k-point. Of the orders that were searched, the best altermagnet lies 0.9 meV per Cr higher. That compares the best order of each sort on the structure and k-points of the search's rougher runs, and so leaves out what each gains by relaxing."]}}